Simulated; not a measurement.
{"property": "capture of carriers at a defect's level", "host": "Hf₀.₅Zr₀.₅O₂ in hafnia's polar orthorhombic form, with Hf and Zr in alternate (001) planes", "formula": "HfZrO4", "space_group": "Pc", "defect": "Mg on a site of Hf next to N on a site of O", "symbol": "Mg_Hf–N_O", "level": "(-1/-2)", "lies_on": "site 2 of O's 4 kinds (2 Hf and 1 Zr at a mean 2.11 Å in the crystal)", "series": ["Capture at the levels of Mg_Hf–N_O in Hf₀.₅Zr₀.₅O₂ in hafnia's polar orthorhombic form, with Hf and Zr in alternate (001) planes", "Capture at the (-1/-2) level of Mg_Hf in Hf₀.₅Zr₀.₅O₂ in hafnia's polar orthorhombic form, with Hf and Zr in alternate (001) planes, alone and with a neighbouring defect", "Capture at the (-1/-2) level of N_O in Hf₀.₅Zr₀.₅O₂ in hafnia's polar orthorhombic form, with Hf and Zr in alternate (001) planes, alone and with a neighbouring defect"], "method": "Every value is calculated by DFT, and not measured, in our plane-wave PAW DFT code. Each is under its method's name: the screened hybrid HSE06; DD-r²SCAN, which is r²SCAN with a share of 1/ε∞ = 0.205 of unscreened exact exchange; the middle-range hybrid HISS; or plain r²SCAN, whose gap is too narrow. The cell has 144 sites, on r²SCAN's lattice, with one mean-value k-point and smooth cutoffs centred on 510 eV (HSE06 and HISS) and 540 eV (DD-r²SCAN and r²SCAN). Each charge's start came from a search of many sites, shapes and spins in r²SCAN and HSE06, on an earlier build. HSE06 relaxed those starts. To find two states that a downhill path joins, one charge's structure is then given the other charge and relaxed. Each method relaxed both states at those spins, and followed each along the line through the minima, with closed shells kept unpolarised. Lower electronic states were searched for at both minima's structures, and not at the other points. The points take a looser SCF tolerance than the default, which moved a test's energy by under 0.2 meV. Where the carrier leaves its orbital on the defect, the difference of the two curves is extended as a straight line. Levels have Kumagai and Oba's correction (Phys. Rev. B 89, 195205), and count from that method's own band edges. The ions beyond the cell are added, as a second vibration that a point charge displaces, to the relaxation energies, Huang–Rhys factors, light, barriers and cross-sections. Cross-sections follow Alkauskas, Yan and Van de Walle (Phys. Rev. B 90, 075202), on each method's anharmonic curves. All take HSE06's electron–phonon coupling with the bands within 26 meV of the edge, uncorrected for the cell's charge, and a point charge's Sommerfeld factor at HSE06's harmonic mean mass. That analysis is by our own code. There is no spin–orbit coupling, dispersion term, vibrational entropy or narrowing of the gap by vibrations.", "lab_check": {"result": "This kind missed most of the marks that were set before it was compared with measurements. Only its levels passed. The figures are HSE06's, mostly for Si, Ge and GaN, and no gate oxide or silicon nitride was checked.", "levels": "Passed in HSE06 and DD-r²SCAN, and missed in the other two. 55 of 57 were found, and missed by 0.13 eV on average (10% of the gap), and by up to 0.67. DD-r²SCAN's missed by 0.13, HISS's by 0.18 and r²SCAN's by 0.28. Differences within a host missed by 0.14 eV, which is 90% of their mean size, though those over 0.2 eV had the right sign in 93% of pairs. The only three in oxides (Ga₂O₃ and ZnO) were all about 0.4 eV too shallow (34 to 71% of their depth). HSE06's gaps of GaN and AlN are 8% too narrow, and the other hybrids' 5 to 16% too wide. Oxides' gaps may be further off.", "relaxation_energies": "Missed. 20 were too large by 0.17 eV on average (53% of the measured mean), as an offset and not a factor, and the other hybrids' were larger still. In GaN about 0.07 eV of that comes from how the measured ones are defined. Changes within a host were good to 28%, and those over 0.1 eV had the right sign in 96% of pairs. Ten phonon energies were 37% too low, largely as they leave out the ions beyond the cell.", "light": "Missed. All 16 energies were too low, by 0.45 eV on average (17%; DD-r²SCAN's missed by 12% and HISS's by 11%) and by up to 1.3 in ZnO, though changes over 0.2 eV within a host all had the right sign. Ten widths in GaN were within 11% on average, but their order was unreliable.", "cross_sections": "Missed badly. 30 of 44 got a value. The 16 that release under three times their relaxation energy were off by a median factor of 10, and by up to 10⁵. The other 14 were off by a median factor of about 6,000, and by up to 10¹⁰ or more, nearly all too low, as were all 7 at attractive centres.", "barriers": "Missed. The cross-sections' own had a value for only 11, which missed by 0.02 eV on average, or as much as their size. Of the 16 classical barriers on the curves, 8 were under 0.1 eV, and the rest were 0.12 to 2.3 eV. So a high barrier or a small cross-section here doesn't show that the real capture is slow."}, "known_error": "A random sample, of 69 levels of 25 defects, was repeated in HSE06 in a cell about twice as large, at one k-point. In gaps over 2 eV the levels moved by 0.3% of the gap on average, the relaxation energies by 1.5% of their mean and the barriers by 5% of theirs. In narrower gaps those were 1.3%, 7% and 27%, the last mostly in a few cases. Cross-sections typically moved under twofold, but at worst by over 10⁵ (in Ge). By the later, fuller set of those repeats, about one in nine distances between the minima, and one in seven Huang–Rhys factors, moved by 10% or more. Searching 26 crossings in all coordinates changed their barriers by about 20% of their mean, and lowered 5 by over 0.1 eV. In a small cell, VASP's HSE06 repeated 172 sums of the two relaxation energies to 0.3% of their mean in the wider gaps, and to 0.5% in the narrower. In one more it ended in another electronic state, and was 55% higher. A barrier that rests on an extended curve is rough. Searching 61 defects again, with three times the random moves, found a lower state at 7 of their 183 stable charges (4%).", "definitions": "Q is the mass-weighted distance along the straight line from the higher charge's minimum (x = 0) to the lower's (x = 1). A charge's relaxation energy is its energy at the other's structure above its own minimum. Its phonon energy is from the cell's curvature along Q about that minimum, and its Huang–Rhys factor counts the phonons in its relaxation. A barrier on the curves is the least classical energy at which the two states meet, with the carrier at its band's edge. Tunnelling or a crossing off the line can make a real activation energy far lower, and a repulsive centre's field adds to it. Marcus's is (released − λ)²/4λ, for the mean relaxation energy λ, where the two are within twofold. A capture is inverted if it releases more than the final charge's relaxation energy. Light's energies are vertical ones, between the level and that band's edge. They're given where they lie in the gap and both charges keep the carrier on the defect, and don't show that it glows. A width is at half height, for a Gaussian. It takes one vibration along the line for all those in the cell, and so is narrower than they would give wherever soft and stiff ones both take part. A cross-section is for direct capture by many phonons alone, into one final structure, and is the coefficient over √(3kT/m), with the density-of-states mass. It leaves out capture through excited or hydrogen-like states, other vibrations, Auger capture and light, so a real one can be far larger. The carrier is taken to be in its band, though many oxides trap holes by themselves. A host's atom between the sites, with an empty site beside it, has sometimes just swung aside by about 1 Å, with its bonds whole. A small v is a vacancy.", "notes_with_values_in_HSE06_unless_they_name_another_method": ["In this host HSE06 traps a hole with no defect, about 0.35 eV from its band's edge. So a defect binds one only by as much as its level is deeper than that.", "Some of these results are doubtful; see the notes after them."], "band_gap_eV": {"HSE06": 5.62, "DD-r²SCAN": 6.33, "HISS": 6.49, "r²SCAN": 4.47}, "level_above_valence_band_eV": {"HSE06": 2.71, "DD-r²SCAN": 2.83, "HISS": 3.17, "r²SCAN": 1.71}, "distance_between_the_minima_u½Å": {"HSE06": 6.03, "DD-r²SCAN": 5.99, "HISS": 6.11, "r²SCAN": 5.77}, "longest_move_of_an_atom_Å": {"HSE06": 0.87, "DD-r²SCAN": 0.87, "HISS": 0.91, "r²SCAN": 0.83}, "part_of_each_relaxation_energy_from_ions_beyond_the_cell_eV": 0.29, "states": [{"charge": -1, "net_spin_μB": 0, "structure_in_HSE06": "One Mg lies on a 7-fold site of Hf, with 6 O at 1.97 to 2.48 Å and 1 N at 2.29 Å. One N lies 0.49 Å from a 3-fold site of O, with 1 O at 1.48 Å, 1 Hf at 2.11 Å, 2 Zr at 2.17 to 2.67 Å and 1 Mg at 2.29 Å. Those two atoms are 2.29 Å apart. Of the host's other atoms, these have drawn apart: O–Hf from 2.14 to 3.11 Å.", "relaxation_energy_eV": {"HSE06": 2.54, "DD-r²SCAN": 2.51, "HISS": 2.76, "r²SCAN": 1.96}, "phonon_energy_meV": {"HSE06": 64, "DD-r²SCAN": 63, "HISS": 68, "r²SCAN": 58}, "Huang_Rhys_factor": {"HSE06": 39.0, "DD-r²SCAN": 39.0, "HISS": 40.0, "r²SCAN": 32.0}}, {"charge": -2, "net_spin_μB": 1, "structure_in_HSE06": "One Mg lies on a 7-fold site of Hf, with 6 O at 2.07 to 2.54 Å and 1 N at 2.16 Å. One N lies on a 3-fold site of O, with 1 Hf at 2.08 Å, 1 Zr at 2.15 Å, 1 Mg at 2.16 Å and 1 O at 2.68 Å. Those two atoms are 2.16 Å apart.", "relaxation_is_a_rough_one_from_an_extended_curve_in": "HSE06, DD-r²SCAN, HISS and r²SCAN", "relaxation_energy_eV": {"HSE06": 4.06, "DD-r²SCAN": 4.11, "HISS": 4.67, "r²SCAN": 3.65}, "phonon_energy_meV": {"HSE06": 44, "DD-r²SCAN": 44, "HISS": 46, "r²SCAN": 43}, "Huang_Rhys_factor": {"HSE06": 90.0, "DD-r²SCAN": 90.0, "HISS": 99.0, "r²SCAN": 82.0}}], "electron_capture": {"reaction": "Mg_Hf–N_O(-1) + e⁻ → Mg_Hf–N_O(-2)", "centre": "repulsive", "energy_released_eV": {"HSE06": 2.91, "DD-r²SCAN": 3.5, "HISS": 3.32, "r²SCAN": 2.76}, "barrier_rests_on_an_extended_curve_in": "HSE06, DD-r²SCAN, HISS and r²SCAN", "barrier_on_the_curves_eV": {"DD-r²SCAN": 0.06}, "Marcus's_barrier_eV": {"HSE06": 0.01, "DD-r²SCAN": 0.0, "HISS": 0.01, "r²SCAN": 0.0}, "absorbed_light_that_frees_the_carrier_eV": {"HSE06": 5.45, "DD-r²SCAN": 6.0, "HISS": 6.08}, "direct_multiphonon_cross_section_at_300_K_cm²": {"HSE06": 5e-19, "DD-r²SCAN": 2.4e-17, "HISS": 1.5e-19, "r²SCAN": 2.1e-18}, "its_range_among_the_hybrids_in_decades": 2.2, "in_HSE06": {"coupling_eV_per_u½Å": 0.011, "coupling_taken_at": "Mg_Hf–N_O(-2)", "Sommerfeld_factor_at_300_K": 0.015, "coefficient_at_300_K_cm³_per_s": 4.3e-12, "cross_section_cm²": {"150 K": 2.4e-20, "450 K": 3.1e-18}, "its_activation_energy_near_300_K_eV": 0.12}}, "hole_capture": {"reaction": "Mg_Hf–N_O(-2) + h⁺ → Mg_Hf–N_O(-1)", "centre": "attractive", "energy_released_eV": {"HSE06": 2.71, "DD-r²SCAN": 2.83, "HISS": 3.17, "r²SCAN": 1.71}, "barrier_on_the_curves_eV": {"HSE06": 0.02, "DD-r²SCAN": 0.07, "r²SCAN": 0.04}, "Marcus's_barrier_eV": {"HSE06": 0.03, "DD-r²SCAN": 0.02, "HISS": 0.02, "r²SCAN": 0.11}, "emitted_light_eV": {"HSE06": 0.17, "DD-r²SCAN": 0.33, "HISS": 0.41}, "no_cross_section": "No usable electron–phonon coupling was obtained."}, "agreement_between_methods": {"the_level_lies": {"in the gap's lower half": "HSE06, DD-r²SCAN, HISS and r²SCAN"}, "the_lower_barrier_on_the_curves_is": {"the hole's": "HSE06, HISS and r²SCAN", "neither, within 0.05 eV or both too high": "DD-r²SCAN"}, "the_electron's_capture_is": {"not inverted": "HSE06, DD-r²SCAN, HISS and r²SCAN"}, "the_hole's_capture_is": {"inverted": "HSE06, DD-r²SCAN and HISS", "not inverted": "r²SCAN"}, "range_of_λ_among_the_hybrids_as_percent_of_its_mean": 12}, "atoms_in_HSE06": {"orbital_that_takes_the_carrier": "By Löwdin's projections at x = 0.5 and one k-point, which can make like atoms differ, it has 52% on N1 (mostly p) and 24% on O1 (mostly p), and 2% on the half of the atoms that is furthest from the defect.", "bonds_and_near_distances_that_change_most_Å_from_-1_to_-2": ["O1–N1 1.483 → 2.709", "O1–Hf2 3.114 → 2.078", "Zr2–N1 2.670 → 3.143", "O4–Mg1 2.171 → 2.473", "O9–Zr2 2.194 → 2.364", "O3–Mg1 2.063 → 2.224"], "columns": "atom | place at x = 0, in Å from the defect's middle | move to x = 1, in Å | moments at x = 0 and 1, in μB | Bader charges likewise", "nearest_atoms": ["Mg1 | -0.67 -0.74 0.56 | -0.06 0.27 -0.04 | 0.00 0.01 | 1.76 1.76", "N1 | 0.67 0.74 -0.56 | 0.32 -0.25 0.20 | 0.00 0.73 | -1.05 -1.33", "O1 | -0.80 0.93 -0.49 | -0.84 0.23 0.11 | 0.00 0.04 | -0.98 -1.40", "O2 | -2.13 -1.57 1.64 | -0.02 0.04 -0.03 | 0.00 0.00 | -1.42 -1.41", "O3 | 0.56 -1.96 1.69 | -0.03 0.04 -0.04 | 0.00 0.00 | -1.42 -1.40", "Hf1 | 1.88 2.20 0.37 | 0.03 0.00 0.01 | 0.00 0.04 | 2.72 2.71", "O4 | 0.36 -1.96 -0.90 | 0.06 -0.09 -0.07 | 0.00 0.00 | -1.42 -1.40", "Zr1 | 1.48 -0.51 -2.14 | 0.05 -0.04 -0.03 | 0.00 0.03 | 2.70 2.69", "O5 | -0.18 0.44 2.34 | -0.04 0.02 0.04 | 0.00 0.00 | -1.37 -1.38", "O6 | -2.39 -1.64 -0.97 | -0.01 0.00 -0.01 | 0.00 0.00 | -1.37 -1.37", "O7 | 0.29 3.31 -0.92 | 0.03 -0.15 0.03 | 0.00 0.02 | -1.38 -1.39", "Zr2 | -0.91 2.13 -2.21 | -0.16 -0.04 0.09 | 0.00 0.01 | 2.72 2.72", "O8 | -0.15 0.49 -3.10 | -0.04 -0.01 0.15 | 0.00 0.02 | -1.35 -1.36", "O9 | 0.58 3.17 -3.45 | -0.02 0.00 0.00 | 0.00 0.00 | -1.39 -1.39", "Hf2 | -3.48 2.21 0.46 | 0.16 -0.08 -0.09 | 0.00 0.00 | 2.75 2.76"]}, "curves_in_HSE06": {"columns": "x | Q in u½Å | the cell's energy in eV above its own minimum, of Mg_Hf–N_O(-1) | of Mg_Hf–N_O(-2). Brackets mark a point that the curve leaves out, as one charge's electrons are changing their state there or before it, and a dash one that wasn't obtained.", "points": ["-0.30 | -1.79 | 2.671 | (5.749)", "-0.24 | -1.43 | 1.457 | (4.534)", "-0.17 | -1.03 | 0.633 | (3.711)", "-0.12 | -0.72 | 0.276 | (3.354)", "0.00 | 0.00 | 0.000 | (3.072)", "0.12 | 0.75 | 0.175 | (2.811)", "0.25 | 1.51 | 0.543 | 2.174", "0.38 | 2.26 | 0.956 | 1.561", "0.50 | 3.02 | 1.338 | 1.070", "0.62 | 3.77 | 1.649 | 0.672", "0.75 | 4.53 | 1.882 | 0.344", "0.88 | 5.28 | 2.061 | 0.101", "1.00 | 6.03 | 2.255 | 0.000", "1.15 | 6.96 | 2.698 | 0.226", "1.24 | 7.50 | 3.193 | 0.644", "1.34 | 8.07 | 4.062 | 1.455", "1.42 | 8.59 | 5.308 | 2.664"]}, "host_crystal": {"primitive_cell_Å": ["0.0000 5.0511 0.0000", "-0.0077 0.0000 5.0781", "5.2654 0.0000 -0.0080"], "supercell_matrix": [[-2, 1, -1], [1, -2, -1], [-1, -2, 1]], "nearest_image_Å": 12.5, "means_over_directions_in_r²SCAN": {"optical_permittivity": 4.88, "static_permittivity": 23.6, "mean_longitudinal_optical_phonon_meV": 83}, "masses_of_one_band_and_valley_in_HSE06": {"electron": {"density_of_states": 1.8, "harmonic_mean": 1.8}, "hole": {"density_of_states": 2.5, "harmonic_mean": 1.7}}}, "notes_on_the_results": {"notes_with_values_in_HSE06_unless_they_name_another_method": ["At the other charge's structure Mg_Hf–N_O(-1) has a lower electronic state than the one whose values are given: by 0.70 eV in HSE06 (net spin 2 μB), 0.88 eV in DD-r²SCAN (net spin 2 μB), 0.92 eV in HISS (net spin 2 μB) and 0.57 eV in r²SCAN (net spin 2 μB).", "This Mg_Hf–N_O(-2) lies 0.04 eV above the lowest that was found at that charge. The level between the two charges' lowest states is at 2.67 eV from the valence band's edge.", "Mg_Hf–N_O(-2) is never the lowest charge (a negative U), by at least 0.10 eV: -1 and -3 are equal at 2.56 eV from the valence band's edge, though their lowest states and its own aren't all on one kind of site.", "In the search for starts this pair at -2 lay above its separated parts at every Fermi level, so there it isn't bound, and would last only while they can't move.", "In HSE06 and HISS the carrier changes its orbital on the defect between the minima. The curves keep to one orbital, so barriers beyond that change are less sure.", "In HSE06, DD-r²SCAN, HISS and r²SCAN an atom moves by over 0.6 Å, so one straight vibration describes the change only roughly."]}, "run_times": ["HSE06 relaxation and search for lower electronic states in our DFT code, 3 runs (144 atoms): 28 to 51 s each on one H100.", "HSE06 in our DFT code: both charges' relaxations, the points of both curves, and the searches for lower electronic states (144 atoms): 417 s on one H100.", "HSE06 relaxation of the perfect supercell, and band edges in the primitive cell, in our DFT code (144 atoms): 24 s on one H200.", "HSE06 electron–phonon couplings with the band edges in our DFT code (144 atoms): 120 s on one H100.", "DD-r²SCAN in our DFT code: both charges' relaxations, the points of both curves, and the searches for lower electronic states (144 atoms): 460 s on one H100.", "DD-r²SCAN relaxation of the perfect supercell, and band edges in the primitive cell, in our DFT code (144 atoms): 24 s on one H200.", "HISS in our DFT code: both charges' relaxations, the points of both curves, and the searches for lower electronic states (144 atoms): 528 s on one H100.", "HISS relaxation of the perfect supercell, and band edges in the primitive cell, in our DFT code (144 atoms): 34 s on one H200.", "r²SCAN in our DFT code: both charges' relaxations, the points of both curves, and the searches for lower electronic states (144 atoms): 1,172 s on 32 vCPUs (Intel Xeon 6975P-C).", "r²SCAN relaxation of the perfect supercell, and band edges in the primitive cell, in our DFT code (144 atoms): 17 s on 32 vCPUs (AMD EPYC)."]}